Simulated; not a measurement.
{"material": "amorphous SiO₂/largely crystalline HfO₂ with an oxide layer of 75% Sr and 25% Ga", "family": "dipole layers between amorphous silica and largely crystalline hafnia", "design": {"dopant": "Sr", "codopant": "Ga", "share": 25}, "added_cations_1e14_per_cm2": {"Ga": 1.81, "Sr": 5.44}, "method": "Learned potentials made this structure. NEP89 quenched the two films, and PET-MAD relaxed them, and then, with every mass set to 25 u, melted the middle of the stack at 5000 K, held it at 3200 K for 4.5 ps, cooled it to 1400 K in 9 ps and then to 100 K, and relaxed it. r²SCAN in our DFT code at 500 eV (PAW, Γ point, dipole correction) then relaxed it for up to 12 steps, towards 0.12 eV/Å. Atoms tagged 0 stayed where the potentials put them, and those tagged 2 moved as one body. The undoped stacks' and crystalline oxides' values were calculated beforehand in our DFT code, with the same PAW files. A threshold shift is the vacuum step of a blank, which is the same stack with a layer of HfO₂, less this stack's.", "check_against_measurements": {"summary": "This method missed its check against measured shifts twice. At first, against the stack with no layer, only three of La, Al, Y, Mg and Sc had the right sign, where four were asked. The blank was brought in after that, and Ti, Ta, Sr and three lanthanides were tried, the last with Y standing in for them in the melt. Differences between layers were then 0.32 V off (root mean square), where 0.25 was allowed and predicting no change gives 0.44. Against the blank, ten of the 11 shifts were too negative, and two of the three measured as positive weren't reproduced. The most negative shift was about twice the largest reported for it, and for the four new elements with negative measured shifts, differences were no better than predicting none. So the check supports a large change's direction, and not its size. Most measured doses are unknown, and two values are inferred from abstracts. The other elements, and the gap, thickness and energy, are unchecked.", "properties": {"threshold shift": {"bar": "missed, with differences between layers 0.32 V off, where 0.25 was allowed and predicting no change gives 0.44, and two of three measured positive shifts not reproduced", "least_change_taken_as_resolved": "0.75 V"}}}, "limits": "There is no silicon channel, gate metal or fixed charge, and the layer was put at the interface by hand. The potentials have no explicit long-range electrostatics. PET-MAD's energies favour large dipoles more than r²SCAN's do, so it probably exaggerates differences between layers. The slab's free faces can set its gap. The melt's height is fixed by an assumed volume for each oxide, which the added thickness mostly repeats.", "zero_of_the_shifts": "The blank only adds HfO₂ to HfO₂, which should shift nothing, yet its vacuum step lies 0.26 ± 0.05 V from that of the stack with no layer, for an unknown cause. So the zero of these shifts is unsure by about that much, and those from the blank were mostly more negative than the measured ones.", "cells": 128, "threshold_shift_V": {"mean": -0.777, "standard_error": 0.074}, "added_thickness_angstrom": {"mean": 2.36, "standard_error": 0.024}, "slab_gap_r2SCAN_plus_HSE06_opening_eV": {"mean": 4.783, "standard_error": 0.038}, "energy_per_cation_from_crystalline_oxide_eV": {"mean": -0.849, "standard_error": 0.028}, "single_cells_shifts_V": [0.64, -2.3, -0.37, -0.39, -2.68, 0.45, -0.33, -0.59, -1.7, -1.64, -1.72, -0.26, -0.67, -0.51, -0.4, -1.94, -1.88, -0.07, 0.18, 0.59, -0.73, -0.45, 0.72, -1.28, -0.21, -0.27, -0.48, -1.3, -0.29, -0.84, -0.0, -1.86, -0.78, -0.15, -0.81, -0.97, -1.55, -0.78, -0.19, -0.12, 0.01, -0.33, -1.69, 0.08, -0.59, -0.75, -0.17, -0.15, -0.51, 0.51, -2.92, -1.03, -0.63, -0.65, 0.54, -0.44, 0.5, -1.46, 0.08, -1.22, 0.07, -0.8, -1.37, -0.89, -0.31, -0.48, -0.63, -0.67, -1.45, -0.93, 0.06, 0.77, 0.7, -0.68, -1.73, -0.83, -2.49, -1.39, -1.99, -0.18, -2.44, -0.54, -0.48, -0.28, 0.36, -2.28, -1.32, -0.67, -1.2, -1.11, -0.52, -1.64, -0.28, 1.17, -2.28, -0.72, -2.68, -2.08, -0.07, -1.17, -1.09, -0.87, -0.88, -0.04, -1.06, -0.57, 0.29, -1.1, -0.29, -1.65, -0.77, -1.12, -0.63, -0.96, -0.81, -1.77, -0.55, -1.83, 1.11, -0.79, -0.78, -1.93, 0.06, -1.76, -1.78, -1.31, -0.44, -1.9], "report": "Means over 128 cells, each ± its standard error. Learned potentials melted, quenched and relaxed them, and r²SCAN relaxed their middles further.\nThreshold shift from the blank: −0.78 ± 0.07 V. Single cells scatter by 0.84 V, with quartiles of −1.31, −0.68 and −0.27 V.\nThat is a dipole of −0.28 ± 0.03 D for each added cation, counted positive where the hafnia's side is positive.\nFrom the stack with no layer, the shift would be −0.51 ± 0.08 V. The check against measurements didn't settle which zero is better.\nFormal ionic charges on the same atoms, with no electronic screening, would give −0.39 ± 0.31 V from the blank.\nIn 4 of the cells, HSE06 at fixed atoms moves the shift by +0.00 ± 0.02 V. That isn't included.\nNo measured shift was compared for Ga.\nMeasured with Sr alone, in other stacks: the most negative of five caps of unknown dose (Kirsch et al., Applied Physics Letters, 2008), whose shifts were 0.25 to 0.6 V in size (Sivasubramani et al., VLSI Symposium 2007).\nGa: effective coordination number 4.0, with Ga–O bonds of 1.86 Å. Of its oxygens, 37% also bind Si and 58% Hf. Its depths have a standard deviation of 1.8 Å.\nSr: effective coordination number 5.2, with Sr–O bonds of 2.53 Å. Of its oxygens, 54% also bind Si and 54% Hf. Its depths have a standard deviation of 2.1 Å.\nAgainst the stack with no layer, Si–O–Si bridges change by −1.5 ± 0.2 a cell, and oxygens on just one Si by +3.2 ± 0.4. Against the blank, whose HfO₂ itself opens about two bridges, they change by +0.6 ± 0.2 and −0.9 ± 0.3.\nThickness added to the stack with no layer: +2.36 ± 0.02 Å. The melt was held 2.43 Å taller, by an assumed 33.5 Å³ for each added cation with its oxygen, so this thickness mostly repeats an input.\nGap of the whole slab: 4.78 ± 0.04 eV, against 5.09 in the blank. It is r²SCAN's mean of 3.76 eV, plus the 1.02 eV that HSE06 adds in 4 of the cells.\nIn r²SCAN the highest filled state lies 94% on O, with 23% in the two unmelted outer layers. In r²SCAN the lowest empty state lies 53% on O, 30% on Hf, 8% on Si, 6% on Sr, with 50% in the two unmelted outer layers. A state's shares are as our DFT code divides it among the atoms, and another division would give other shares.\nEnergy to take in a cation from Ga₂O₃ (space group 12, relaxed in r²SCAN in VASP) and SrO (space group 225, relaxed in r²SCAN in VASP): −0.85 ± 0.03 eV. It includes what the fast quench leaves in the glass.\nr²SCAN's root mean square force on the melted atoms was 0.21 eV/Å before it relaxed them. The largest force left in a cell has a median of 0.10 eV/Å, and is at most 0.97.", "run_times": ["melt and quench of 2 cells with the learned potential PET-MAD, 64 runs (161 atoms): 2,079 to 7,228 s each on 4 vCPUs (AMD EPYC, Intel Xeon).", "r²SCAN relaxation in our DFT code, 128 runs (161 atoms): 100 to 903 s each on 16 vCPUs (AMD EPYC, Intel Xeon).", "HSE06 single point in our DFT code, 4 runs (161 atoms): 386 to 603 s each on 16 vCPUs (AMD EPYC)."]}